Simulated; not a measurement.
{"formula": "Ce2TeS2", "space_group": "P-3m1", "property": "magnetic ground state among collinear orders", "method": {"name": "r²SCAN+rVV10", "program": "dft", "known_error": "On compounds of Ce, Yb and the actinides in our tests, it told rightly whether a magnet has a net moment or is an antiferromagnet in 29 of 41, and gave moments to 30 of 43 that have no magnetic order. Its competing phases and elements may have used any of our builds. Put on one zero, their energies agreed within 0.13 meV per atom in nine of ten, but about one magnetic run in fifty ended in another state."}, "notes": ["The moments are spins alone, and a site's is that within a sphere whose radius is about 0.4 of its atom's shortest bond.", "The values with spin–orbit coupling rest on a further run, with no atom moved and the spins started along c. All the others leave it out. A small change in Ce's spin doesn't show that the coupling matters little.", "r²SCAN leaves the 4f electron of trivalent Ce at the Fermi level, which can make an insulator a metal. A partly filled 4f shell has several states in r²SCAN, and a calculation can end in one that is up to 0.1 eV per atom above the lowest.", "Beside the open 4f shell of trivalent Ce, Eu or Yb, the gap in r²SCAN+rVV10 usually opens at the 4f levels, and was 4 to 8 times too narrow in our tests on five oxides.", "The moment on Ce is the spin alone, without the orbital moment, which opposes the spin and is usually larger."], "caution": "Some of these results are doubtful; see the notes after them.", "structure": {"cell": {"a": 4.665, "c": 7.737}, "sites": [["Ce", "2d", "1/3", "2/3", 0.2661], ["Te", "1a", 0, 0, 0], ["S", "2d", "1/3", "2/3", 0.6368]], "relaxed_in": "r²SCAN+rVV10", "starting_structure": "a calculated one, made by putting other elements into a structure from the Materials Project or the Crystallography Open Database and relaxing it with the learned potential PET-OMat"}, "values": {"magnetic_order": "antiferromagnetic", "kind_of_order_is_decided_in_this_method": false, "net_moment_μB_per_formula_unit": 0.0, "site_moments_μB": {"Ce": [0.99, -0.99]}, "with_spin_orbit": {"sizes_of_spin_moments_μB": {"Ce": 0.98}}, "without_it_on_the_same_k_points": {"sizes_of_spin_moments_μB": {"Ce": 0.99}}, "list_of_orders": [{"order": "the ground state's order (spins opposed in none of the Ce–Ce pairs at 4.52 Å, all at 4.92 Å and all at 6.77 Å)", "energy_meV_per_magnetic_atom": -92}, {"order": "spins opposed in 2/3 of the Ce–Ce pairs at 4.52 Å, 2/3 at 4.92 Å and none at 6.77 Å", "energy_meV_per_magnetic_atom": -84}, {"order": "spins opposed in 1/3 of the Ce–Ce pairs at 4.52 Å, 2/3 at 4.92 Å and none at 6.77 Å", "energy_meV_per_magnetic_atom": -84}, {"order": "spins opposed in 1/3 of the Ce–Ce pairs at 4.52 Å, 1/3 at 4.92 Å and all at 6.77 Å", "energy_meV_per_magnetic_atom": -80}, {"order": "parallel spins", "energy_meV_per_magnetic_atom": 0}]}, "ground_state": {"method": "r²SCAN+rVV10", "program": "dft", "energy_above_hull_meV_per_atom": 0}, "notes_on_the_results": {"notes": ["By their coarse meshes of k-points, the list's energies can be several meV off.", "The magnetic order is undecided, since the states that were compared may fill their orbitals differently. The values are for the one that ends lowest. Spins are parallel out to 4.67 Å, and opposed in all of the Ce–Ce pairs at 4.92 Å and in none at 6.49 Å. The spins form (001) layers 3.6 to 4.1 Å apart, two up and two down. The pairs that Te bridges at over 140° are Ce–Te–Ce at 6.78 Å (180°), all opposed.", "This is the lowest state found from nine collinear starts. The list's distances and energies, per Ce, are from rougher runs with fewer k-points, on the structure relaxed from parallel spins. With the two compared states relaxed and with the full k-points, this state lies 93 meV per Ce below parallel spins. The list leaves out further states, from −79 up.", "In our runs on such 4f spins, the parallel order and the best opposed one mostly lie within a few meV, so a difference this large probably comes from another filling of the 4f orbitals. So the order is in doubt."]}}